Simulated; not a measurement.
{"formula": "BaMg30MnO32", "space_group": "P4/mmm", "property": "relaxed structure and formation energy", "method": {"name": "r²SCAN+U (U = 1.7 eV on Mn)", "program": "dft", "known_error": "On oxides and halides with a U in our tests, it missed measured formation enthalpies by 0.03 eV per atom and volumes by 1% on average. Its competing phases and elements may have used any of our builds. Put on one zero, their energies agreed within 0.13 meV per atom in nine of ten, but about one magnetic run in fifty ended in another state."}, "notes": ["A learned potential took the relaxation's first steps, and DFT finished it. No distortion of lower symmetry was looked for, except any that an order of spins or orbitals brings, so the crystal may be unstable against one.", "The hull is built from a list of measured and predicted phases of these elements, in the same method. Most of those were relaxed by a learned potential and then loosely by DFT, which in a few left the potential's cell as it was.", "The energies of the metals with a U, and of O₂, F₂ and Cl₂, each have a shift that is fitted to measured formation enthalpies.", "A label such as Mg1 counts that element's sites, in the structure's order.", "The formation energy is relative to bcc Ba, hcp Mg, Mn's fitted energy and O₂'s fitted energy.", "In our tests on oxides of divalent Mn or Ni, the gap in r²SCAN with a U was mostly too narrow, by up to 1.8 eV.", "r²SCAN+U can choose the wrong magnetic order, or give one to a crystal that really has none."], "caution": "Some of these results are doubtful; see the notes after them.", "structure": {"cell": {"a": 8.559, "c": 8.562}, "sites": [["Ba", "1a", 0, 0, 0], ["Mg", "1b", 0, 0, 0.5], ["Mg", "1d", 0.5, 0.5, 0.5], ["Mg", "2e", 0, 0.5, 0.5], ["Mg", "2f", 0, 0.5, 0], ["Mg", "4j", 0.2562, 0.2562, 0], ["Mg", "4k", 0.2507, 0.2507, 0.5], ["Mg", "8s", 0.2572, 0, 0.2573], ["Mg", "8t", 0.2498, 0.5, 0.2519], ["Mn", "1c", 0.5, 0.5, 0], ["O", "2g", 0, 0, 0.2786], ["O", "2h", 0.5, 0.5, 0.2579], ["O", "4i", 0, 0.5, 0.2565], ["O", "4l", 0.2781, 0, 0], ["O", "4m", 0.2553, 0, 0.5], ["O", "4n", 0.2486, 0.5, 0], ["O", "4o", 0.2507, 0.5, 0.5], ["O", "8r", 0.2498, 0.2498, 0.2496]], "relaxed_in": "r²SCAN+U (U = 1.7 eV on Mn)", "before_relaxation": {"source": "a calculated one from the Materials Project", "space_group": "P4/mmm", "cell": {"a": 8.666, "c": 8.666}, "sites": [["Ba", "1a", 0, 0, 0], ["Mg", "1b", 0, 0, 0.5], ["Mg", "1d", 0.5, 0.5, 0.5], ["Mg", "2e", 0, 0.5, 0.5], ["Mg", "2f", 0, 0.5, 0], ["Mg", "4j", 0.2566, 0.2566, 0], ["Mg", "4k", 0.2506, 0.2506, 0.5], ["Mg", "8s", 0.2575, 0, 0.2574], ["Mg", "8t", 0.2498, 0.5, 0.2515], ["Mn", "1c", 0.5, 0.5, 0], ["O", "2g", 0, 0, 0.279], ["O", "2h", 0.5, 0.5, 0.2578], ["O", "4i", 0, 0.5, 0.2564], ["O", "4l", 0.2786, 0, 0], ["O", "4m", 0.2555, 0, 0.5], ["O", "4n", 0.249, 0.5, 0], ["O", "4o", 0.2506, 0.5, 0.5], ["O", "8r", 0.2497, 0.2497, 0.2492]]}}, "values": {"formation_energy_eV_per_atom": -2.92, "energy_above_hull_meV_per_atom": 90, "band_gap_eV": 3.21, "density_g_per_cm3": 3.79, "volume_Å3_per_atom": 9.8, "magnetic_order": "ferromagnetic", "kind_of_order_is_decided_in_this_method": false, "net_moment_μB_per_formula_unit": 5.0, "dimensions_of_bonding": 3, "is_polar": false, "nearest_neighbours_Å": {"Mg–O": 1.9, "Mn–O": 2.15, "Ba–O": 2.38}, "neighbours": {"Ba": "6 O at 2.38 Å [BaO₆ octahedron]", "Mg1 and Mg4": "6 O (2 at 1.90 and 4 at 2.13 to 2.20 Å, the nearest two 180° apart) [MgO₆ octahedron, uneven bonds]", "Mg2 and Mg3": "6 O at 2.07 to 2.15 Å [MgO₆ octahedron]", "Mg5, Mg6, Mg7 and Mg8": "6 O at 2.08 to 2.21 Å [MgO₆ octahedron, angles 83 to 100°]", "Mn": "6 O (4 at 2.15 and 2 at 2.21 Å) [MnO₆ octahedron]", "O1 and O4": "5 Mg (1 at 1.90 and 4 at 2.20 to 2.21 Å) and 1 Ba at 2.38 Å", "O2 and O6": "5 Mg at 2.07 to 2.16 Å and 1 Mn at 2.15 to 2.21 Å", "O3, O5, O7 and O8": "6 Mg at 2.08 to 2.20 Å"}, "shortest_distances_of_other_pairs_Å": {"Mg–Mg": 2.94, "Mg–Mn": 2.95, "Ba–Mg": 3.1}, "lowest_mixture_of_other_formulas": [{"formula": "MgO", "space_group": "Fm-3m", "share_of_atoms": 0.938, "formation_energy_eV_per_atom": -3.047, "structure_is_from": "the Materials Project"}, {"formula": "Ba2MnO3", "space_group": "C2/c", "share_of_atoms": 0.031, "formation_energy_eV_per_atom": -2.603, "structure_is_from": "the Materials Project"}, {"formula": "BaMn2O3", "space_group": "Immm", "share_of_atoms": 0.031, "formation_energy_eV_per_atom": -2.311, "structure_is_from": "the Materials Project"}], "energy_above_that_mixture_meV_per_atom": 90}, "notes_on_the_results": {"notes": ["Through its 6 O, Ba shares edges with 12 Mg, and corners with 6 Mg. Through its 6 O, each Mg shares edges with 0 to 1 Ba, 10 to 12 Mg and 0 to 1 Mn, and corners with 0 to 2 Ba, 2 to 6 Mg (Mg–O–Mg 170 to 180°) and 0 to 2 Mn. Through its 6 O, Mn shares edges with 12 Mg, and corners with 6 Mg.", "No other structure of this formula was found to lie lower.", "The magnetic order is undecided, since the lowest states are too close to rank with confidence. The spins lie 8.6 Å or more apart and hardly couple, so they would be paramagnetic at all but the lowest temperatures.", "Occupations of the d shells' natural orbitals, out of 1 for each spin, with U = 1.7 eV on Mn: Mn, majority 1.00 × 5 and minority 0.11, 0.10, 0.04 × 3.", "Whether the band gap is direct is left open, since the calculated cell is nearly 32 copies of a smaller one, whose bands it folds together."]}, "run_times": {"relaxation_and_ground_state": ["The learned potential PET-OMat, first guess at the structure, which DFT may not use (64 atoms): 12 s on 4 vCPUs (AMD EPYC).", "r²SCAN+U single point, 11 runs (spin-polarised): from 11 s (64 atoms, 3×3×3 k-mesh, light settings) to 81 s (128 atoms, 36 k-points) on 16 vCPUs (Intel Xeon), summing to 7.3 min.", "r²SCAN+U relaxation (64 atoms, 3×3×3 k-mesh, spin-polarised, 4 steps): 27 s on 16 vCPUs (Intel Xeon).", "r²SCAN+U single point with band energies, 2 runs (64 atoms, 72 k-points, spin-polarised): 76 s (bands at 29 k-points) and 2.3 min (bands at 54 k-points) on 16 vCPUs (Intel Xeon).", "Together these used 3.0 vCPU-hours."]}}